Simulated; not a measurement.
{"formula": "ScNi2Ge2", "space_group": "P4/nmm", "property": "optical response and colour of a metal", "method": {"name": "r²SCAN", "program": "dft", "known_error": "In our tests on 21 metals, its reflectance near 633 nm missed the measured one by 4 percentage points in the median, but by 19 to 28 in copper, TiN and AuAl₂, and in an earlier test by 38 in VN."}, "notes": ["The spectrum is that of independent particles, without local fields or spin–orbit coupling. The free electrons' damping isn't calculated, but taken as 0.1 eV. The transitions between bands are smeared by 0.1 eV, and their lifetimes, which would smooth peaks and dips, are left out.", "A reflectance is a flat surface's at normal incidence, and the colour is that of its mirror reflection in daylight. They and ε are means over polarisations. The film is free-standing and has that mean ε, and the sunlight is AM1.5G. The sphere is far smaller than the wavelength, and a value for a range is a mean over photon energy.", "The lowest plasmon is taken as the first energy at which ε₁ rises through zero with an ε₂ under 2, or under 5 if that zero is sharp. The strongest peak of energy loss can lie far higher. Over 8 eV ε₁ often grazes zero, so the plasmon can be many eV wide, and another zero could have counted. Its energy hasn't been tested against measurement."], "caution": "The crystal's structure or ground state is in some doubt; see the notes after the results.", "structure": {"origin_choice": 2, "cell": {"a": 3.896, "c": 9.721}, "sites": [["Sc", "2c", 0.25, 0.25, 0.2453], ["Ni", "2a", 0.75, 0.25, 0], ["Ni", "2c", 0.25, 0.25, 0.6325], ["Ge", "2b", 0.75, 0.25, 0.5], ["Ge", "2c", 0.25, 0.25, 0.8656]], "relaxed_in": "r²SCAN", "starting_structure": "a calculated one from the Alexandria database"}, "values": {"unscreened_plasma_energy_of_free_electrons_eV": 4.91, "least_unscreened_plasma_energy_over_polarisations_eV": 4.7, "polarisation_of_plasmon_and_onset": "none, as they are those of the mean ε", "lowest_plasmon_eV": 17.31, "interband_onset_eV": null, "reflectance_percent": {"450 nm": 49, "550 nm": 46, "633 nm": 49, "650 nm": 49}, "permittivity_at_633_nm": {"ε1": 0.28, "ε2": 16}, "interband_ε2": {"0.5 eV": 40, "0.75 eV": 28, "1 eV": 28, "1.25 eV": 19, "1.5 eV": 17, "2 eV": 15, "3 eV": 12, "5 eV": 9.3}, "colour_CIELAB": {"L*": 74, "a*": 3, "b*": -1, "C*": 3}, "sunlight_absorbed_by_an_opaque_piece_percent": 43, "daylight_through_a_10_nm_film_percent": 30, "width_of_hyperbolic_range_eV": 0.0, "absorption_of_a_small_sphere_in_water_um2_per_um3": {"400 to 700 nm": 17, "700 to 1350 nm": 6.8}, "mean_interband_ε2_from_800_to_2500_nm": 26}, "ground_state": {"method": "r²SCAN", "program": "dft", "energy_above_hull_meV_per_atom": 39, "magnetic_order": "none", "kind_of_order_is_decided_in_this_method": false}, "notes_on_the_results": {"notes": ["The free electrons' plasma energy is 4.91 eV (5.0 across c and 4.7 along c). The mean ε₁ first rises through zero at 1.88 eV, but with an ε₂ of 15 that is too damped to count as a plasmon. The lowest zero that is sharp, or has little loss, is the plasmon at 17.31 eV.", "Up to 8 eV, the mean ε₂ of the transitions between bands has a local peak of 10 at 5.2 eV. It is already over 1 at 0.3 eV, the lowest energy that is looked at, so no onset is given. A clear window, in which it stays under 1 just above the plasmon, is looked for only where the plasmon lies under 5 eV.", "At 633 nm, depending on the polarisation, it reflects 52% across c and 42% along c, a contrast of 10 points.", "The absorption of a small sphere of it in water has no strong, clear peak between 0.5 and 5 eV, but rises to 49 μm² per μm³ by 5 eV. The sphere's plasmon needs ε₁ near −3.5 and a small ε₂.", "From 4.09 eV to 5.02 eV, ε₁ is negative for one polarisation and positive for another, and that is the widest of several such stretches. But to count as hyperbolic it has to be larger in size than ε₂ in both, and no such range is 0.05 eV wide. Within that stretch it comes nearest at 4.65 eV, where ε is 2.4 + 7.9i across c and −2.3 + 7.8i along c.", "The remaining notes are on the crystal's structure and ground state.", "The magnetic order is undecided, since the lowest states are too close to rank with confidence."]}, "run_times": {"this_property": ["r²SCAN single point with independent-particle optics (10 atoms, 384 k-points, 192-point k-mesh for the optics, 154 bands, k·p interpolation between the k-points): 84 s on 4 vCPUs (Intel Xeon)."]}}